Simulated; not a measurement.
{"formula": "Al", "space_group": "Fm-3m", "property": "sound speeds, the Debye temperature, and rough estimates of the thermal conductivity", "method": {"name": "Christoffel's equation for sound, starting from the crystal as relaxed in rVV10", "program": "VASP 6.6.1", "run_in": "rVV10", "by_quantity": ["Debye temperature, longitudinal speed of sound, transverse speed of sound: rVV10, from the elastic constants"], "in_general": "The elastic constants, from strained cells in the ground state's own method, give the speeds and the Debye temperature. Cahill's model gives the conductivity of a glass, and Slack's formula a rough one for the crystal, with no scattering calculated and the anharmonicity guessed from Poisson's ratio. In our test on 51 measured crystals, with r²SCAN's elastic constants, Slack's was typically off by a factor of 2.6, either way. The ground state's own program gives the stresses. Our own scripts fit the elastic constants to them, and apply the published formulas."}, "structure": {"cell": {"a": 4.031}, "sites": [["Al", "4a", 0, 0, 0]], "relaxed_in": "rVV10", "starting_structure": "a measured one from the Crystallography Open Database"}, "values": {"longitudinal_sound_speed_of_a_polycrystal_in_km/s": 6.67, "shear_sound_speed_of_a_polycrystal_in_km/s": 3.42, "Debye_mean_of_the_sound_speeds_in_km/s": 3.82, "highest_sound_speed_in_any_direction_in_km/s": 6.85, "lowest_sound_speed_in_any_direction_in_km/s": 3.08, "acoustic_impedance_of_a_polycrystal_in_MRayl": 18.3, "Debye_temperature_from_the_elastic_constants_in_K": 448, "least_lattice_thermal_conductivity_at_300_K_by_Cahill's_model_in_W/(m_K)": 0.99, "lattice_thermal_conductivity_at_300_K_by_Slack's_formula_in_W/(m_K)": null}, "notes_on_the_results": {"notes": ["Sound, from the elastic constants by VASP's rVV10: in a polycrystal 6.67 km/s lengthwise and 3.42 in shear, from a bulk modulus of 79.1 GPa, a shear modulus of 32.0 GPa and a density of 2.74 g/cm³. Its acoustic impedance is 18.3 MRayl.", "The three waves' speeds in km/s are 6.44, 3.68 and 3.68 along a. Over all directions they range from 3.08 to 6.85.", "Debye temperature: 448 K, from a mean speed of 3.82 km/s, which is over the single crystal's directions and weights the slowest waves most.", "Cahill's model gives 0.99 W/(m K) at 300 K for the conductivity that its lattice would have as a glass, which is roughly the least that it could have.", "In rVV10 it is a metal, whose electrons carry and scatter heat, so Slack's estimate is left out."]}, "run_times": {"this_calculation": ["The learned potential PET-OMat, finite-difference Hessian to precondition DFT's relaxation, 2 runs (1 atom): 1 s each on 4 vCPUs (AMD EPYC).", "VASP, rVV10 relaxation in a fixed cell for the elastic constants, 2 runs (1 atom, 29×29×29 k-mesh, 1 step): 31 to 56 s each on 16 vCPUs.", "Together these used 23 vCPU-minutes."]}}